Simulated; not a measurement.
{"formula": "NaTlCo2Cl6", "space_group": "C2/c", "property": "Bader charges", "method": {"name": "r²SCAN+U+rVV10 (U = 2.3 eV on Co), with Bader's analysis of the density", "program": "our DFT code", "known_error": "In our tests on over 100 crystals, our DFT code's and VASP's mean charges of an element differed by 0.01 e in the median, and by about 0.3 e at most, in perchlorates, where our DFT code's match a calculation with all the electrons."}, "notes": ["A Bader charge is not an oxidation state: in a salt it's usually smaller, and in an alloy it also counts how the atoms share the space.", "Our own script averages the atoms' charges, and gives any maximum of the density on a bond between two like atoms of a non-metal or metalloid to those atoms.", "The values leave out spin–orbit coupling.", "The remaining notes are on the crystal's structure and ground state.", "In our tests on five chlorides and bromides, the gap in r²SCAN with a U was up to 1.5 eV too narrow.", "r²SCAN+U+rVV10 can choose the wrong magnetic order, or give one to a crystal that really has none."], "caution": "The crystal's structure or ground state is in some doubt; see the notes after the results.", "structure": {"cell": {"a": 13.844, "b": 12.816, "c": 6.227, "beta": 102.02}, "sites": [["Na", "4e", 0, 0.2025, 0.25], ["Tl", "4e", 0, 0.6012, 0.25], ["Co", "8f", 0.221, 0.0801, 0.5927], ["Cl", "8f", 0.1083, 0.1917, 0.6653], ["Cl", "8f", 0.1213, 0.3854, 0.2422], ["Cl", "8f", 0.1915, 0.0852, 0.2131]], "relaxed_in": "r²SCAN+U+rVV10 (U = 2.3 eV on Co)", "starting_structure": "a calculated one from the Alexandria database"}, "values": {"mean_charges_e": {"Na": 0.89, "Tl": 0.77, "Co": 1.22, "Cl": -0.69}, "mean_basin_volumes_Å3": {"Na": 10.2, "Tl": 30.8, "Co": 12.8, "Cl": 32.4}}, "ground_state": {"method": "r²SCAN+U+rVV10", "program": "our DFT code", "energy_above_hull_meV_per_atom": 88, "magnetic_order": "antiferromagnetic"}, "notes_on_the_results": {"notes": ["The basins leave out 3% of the cell, where the density is under 0.001 electrons per bohr³.", "The remaining notes are on the crystal's structure and ground state.", "The crystal's relaxation moved far from the starting structure."]}, "run_times": {"this_property": ["Our DFT code, r²SCAN+U+rVV10 single point with Bader charges (20 atoms, 75 k-points, spin-polarised): 83 s on 16 vCPUs (Intel Xeon)."]}}